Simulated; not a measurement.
{"formula": "K2Zn2AsP", "space_group": "P-6m2", "property": "orbital make-up of the electronic states", "method": {"name": "r²SCAN+rVV10, with Löwdin's projections of the states", "program": "our DFT code", "known_error": "In our tests on 61 crystals, our DFT code and VASP agreed within 0.05 eV on a centre and 1 point on a share nine times in ten, but another choice of orbitals often changes a share by 10 to 60% of itself, and typically moves a centre by 0.1 eV, or by 0.3 for an early metal's d and 0.7 for a metal's p."}, "notes": ["Our DFT code projects the states on free atoms' orbitals, made orthogonal by Löwdin's method, and our own script averages over energy, so counts and shares are approximate.", "A shell's centre is the mean energy of the middle 80% of its filled states, over all its element's atoms, and its marks are the means around their 10% and 90% points. Its count includes its share of the bonds, so a formally empty shell has one too.", "In our tests against measurement (in arXiv:1505.05245 and arXiv:2007.11150), r²SCAN put the d states of Zn and Cd 1.6 to 3.2 eV too high.", "Energies are from the valence-band top, and states are counted down to −17 eV. A shell may have gaps between its marks, so its centre is a mean and needn't be a level. Weight in a distant band can pull a mark far out, and the centre too.", "The shares of the highest filled and the lowest empty state are means over any states that are degenerate with them. Those within 0.3 eV can differ, since a flatter band nearby can outweigh that state."], "caution": "Some of these results are doubtful; see the notes after them.", "structure": {"cell": {"a": 4.126, "c": 10.062}, "sites": [["K", "2g", 0, 0, 0.247], ["Zn", "1c", "1/3", "2/3", 0], ["Zn", "1f", "2/3", "1/3", 0.5], ["As", "1d", "1/3", "2/3", 0.5], ["P", "1e", "2/3", "1/3", 0]], "relaxed_in": "r²SCAN+rVV10", "starting_structure": "a calculated one from the Open Quantum Materials Database"}, "values": {"filled_shells": {"K 3p": {"electrons_per_atom": 6.0, "centre_eV": -14.57, "lower_mark_eV": -14.7, "upper_mark_eV": -14.5}, "Zn 3d": {"electrons_per_atom": 10.0, "centre_eV": -7.25, "lower_mark_eV": -7.4, "upper_mark_eV": -6.9}, "As 4s": {"electrons_per_atom": 1.8, "centre_eV": -10.63, "lower_mark_eV": -11.3, "upper_mark_eV": -6.5}, "As 4p": {"electrons_per_atom": 4.7, "centre_eV": -2.2, "lower_mark_eV": -5.3, "upper_mark_eV": -0.9}, "P 3p": {"electrons_per_atom": 4.7, "centre_eV": -2.28, "lower_mark_eV": -5.2, "upper_mark_eV": -1.1}}, "shares_within_0.3_eV_of_the_valence_band_top_percent": {"As 4p": 82, "Zn 3d": 5, "P 3p": 5, "the rest": 8}, "shares_within_0.3_eV_of_the_conduction_band_bottom_percent": {"As 4s": 8, "P 3p": 2, "As 4p": 2, "Zn 3d": 1, "the rest": 87}, "shares_of_the_highest_filled_state_percent": {"As 4p": 84, "Zn 3d": 6, "P 3p": 3, "the rest": 7}, "shares_of_the_lowest_empty_state_percent": {"As 4s": 19, "Zn 3d": 1, "the rest": 80}}, "ground_state": {"method": "r²SCAN+rVV10", "program": "our DFT code", "energy_above_hull_meV_per_atom": 7, "magnetic_order": "none"}, "notes_on_the_results": {"notes": ["The highest energy at which K 3p holds most of the states is −14.46 eV, and the next band begins 2.85 eV above that.", "The rest of the states lies in shells that aren't named, such as most elements' outer s, or in no orbital, as between the atoms. At the conduction-band bottom it is so large that the named shells are a poor description. Most metals' empty p shells aren't projected on, so their neighbours' counts and shares take in part of that weight.", "The remaining notes are on the crystal's structure and ground state.", "At its size, the gap in r²SCAN+rVV10 is typically 20 to 40% too narrow, by our tests, and can be under half the real one."]}, "run_times": {"this_property": ["Our DFT code, r²SCAN+rVV10 single point with density of states (6 atoms, 147 k-points, 1,536-point k-mesh for the density of states): 16 s on 16 vCPUs (Intel Xeon)."]}}